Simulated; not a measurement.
{"formula": "YAsO4", "space_group": "I4_1/amd", "property": "the gap in a hybrid that is tuned to an exact condition in this crystal", "method": {"name": "an optimally tuned hybrid, starting from the crystal as relaxed in r²SCAN", "program": "Our DFT code; Quantum ESPRESSO 7.5 and the patched development version 8.0dev_s227 for the tuning; Wannier90 4.0.3", "run_in": "an optimally tuned hybrid with spin–orbit coupling", "in_general": "It is a PBE-based variant of Wing et al.'s hybrid (arXiv:2012.03278). Exact exchange has a share 1/ε∞ at long range. At short range it is tuned until removing an electron from a valence Wannier function costs its level's depth. Elements beyond Ni bring spin–orbit coupling. On 16 simple solids' measured cells, ours missed measured gaps by 0.13 eV on average, 0.4 at worst, allowing for omitted zero-point motion. Quantum ESPRESSO gives the energies, Wannier90 the function, pydefect the images' term and our DFT code the bands. Our own scripts find the share and the function's level and spread, and take spin–orbit coupling and off-mesh edges from a simpler hybrid.", "caveats": ["With r²SCAN's permittivity in place of a hybrid's, this version's gaps lay 0.1 eV under the published method's on average in 16 solids, and 0.3 eV under at most."]}, "notes": ["The crystal as relaxed in r²SCAN was calculated, with no atom moved, in a hybrid based on PBE whose share of exact exchange changes smoothly with the distance between electrons, from one value to another, and is half-way at 1.3 Å. That distance, set by a range parameter of 0.2 per bohr, is held fixed. Quantum ESPRESSO and Wannier90 tuned the share, and our DFT code gave the bands.", "The share at short range was tuned on a Wannier function of the topmost isolated valence bands (8 per formula unit), the one whose mean level was highest in a first trial. Its centre is at O, and its spread is 1.79 Å².", "This is the gap of a rigid lattice. Zero-point motion narrows MgO's by 0.5 eV and LiF's by 1.2 (Miglio et al., arXiv:2011.12765; Engel et al., arXiv:2205.04265)."], "values": {"band_gap_by_the_optimally_tuned_hybrid_in_eV": 7.41, "excess_of_the_least_direct_gap_over_the_band_gap_by_the_optimally_tuned_hybrid_in_eV": 0, "tuned_share_of_exact_exchange_at_short_range_in_%": 30.1, "spread_of_the_Wannier_function_that_it's_tuned_on_in_Å²": 1.79}, "structure": {"origin_choice": 2, "cell": {"a": 7.067, "c": 6.297}, "sites": [["Y", "4a", 0, 0.75, 0.125], ["As", "4b", 0, 0.25, 0.375], ["O", "16h", 0, 0.0686, 0.2008]], "relaxed_in": "r²SCAN", "starting_structure": "a calculated one from the Materials Project"}, "notes_on_the_results": {"notes": ["At long range the share is 29.9%, the inverse of the electronic permittivity, which by perturbation theory in r²SCAN is 3.34, the mean of the principal values 3.20, 3.20 and 3.63.", "In exact theory, taking an electron out of the highest filled level costs just that level's depth. A solid's bands are too spread out to show whether a hybrid obeys this, so it is asked of the function. In a cell of 48 atoms, with 0.73 eV added for the hole's periodic images, taking the electron out cost 0.08 eV more than the depth at a share of 28%, and 0.07 eV less than the depth at a share of 32%. A straight line through those gives the tuned share, 30.1%. An error of a tenth in the images' term would move that by 1.9 points.", "Band gap in the tuned hybrid, with spin–orbit coupling: 7.41 eV, direct, at Γ. Without the coupling the band gap is the same."]}, "run_times": {"this_calculation": ["Our DFT code, r²SCAN DFPT permittivity and Born charges with their ground state (12 atoms, 4×4×4 k-mesh, further k-points of its own for the field's response): 17 s on 4 vCPUs (AMD EPYC).", "pydefect, image-charge correction: 2 s on 4 vCPUs (AMD EPYC).", "Our DFT code, PBE-based global hybrid single point with band energies (12 atoms, 32 k-points, bands at 2 k-points): 23 s on 16 vCPUs (AMD EPYC).", "Our DFT code, range-separated hybrid single point (12 atoms, 32 k-points): 23 s on 16 vCPUs (AMD EPYC).", "Our DFT code, r²SCAN+SOC single point with band energies (12 atoms, 45 k-points, with a search for the band edges over many further k-points): 8 s on 16 vCPUs (AMD EPYC).", "Our DFT code, PBE-based global hybrid+SOC single point with band energies (12 atoms, 32 k-points, bands at 1 k-point): 85 s on 16 vCPUs (AMD EPYC)."]}}